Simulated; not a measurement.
{"formula": "Y2Ir2Cu", "space_group": "Immm", "property": "orbital make-up of the electronic states", "method": {"name": "r²SCAN, with Löwdin's projections of the states", "program": "our DFT code", "known_error": "In our tests on 61 crystals, our DFT code and VASP agreed within 0.05 eV on a centre and 1 point on a share nine times in ten, but another choice of orbitals often changes a share by 10 to 60% of itself, and typically moves a centre by 0.1 eV, or by 0.3 for an early metal's d and 0.7 for a metal's p."}, "notes": ["Our DFT code projects the states on free atoms' orbitals, made orthogonal by Löwdin's method, and our own script averages over energy, so counts and shares are approximate.", "A shell's centre is the mean energy of the middle 80% of its filled states, over all its element's atoms, and its marks are the means around their 10% and 90% points. Its count includes its share of the bonds, so a formally empty shell has one too.", "Energies are from the Fermi level, and states are counted down to −12 eV, or −17 for Y 4d. A shell may have gaps between its marks, so its centre is a mean and needn't be a level. Weight in a distant band can pull a mark far out, and the centre too.", "Densities of states are of both spins, and are converged to about 5%, except beside narrow peaks and in dips. Those at the Fermi level are averaged over about 0.1 eV, so beside a steep edge they take in its tail.", "The rest of the states lies in shells that aren't named, such as most elements' outer s, or in no orbital, as between the atoms. Most metals' empty p shells aren't projected on, so their neighbours' counts and shares take in part of that weight.", "The d shell of Y is wide enough to take in part of the neighbours' states, so its weight in the filled states and at the Fermi level can be too high.", "These states are calculated without spin–orbit coupling, which would split Ir 5d."], "structure": {"cell": {"a": 4.189, "b": 5.681, "c": 8.195}, "sites": [["Y", "4i", 0, 0, 0.2944], ["Ir", "4g", 0, 0.2707, 0], ["Cu", "2b", 0, 0.5, 0.5]], "relaxed_in": "r²SCAN", "starting_structure": "a calculated one from the Alexandria database"}, "values": {"filled_shells": {"Y 4d": {"electrons_per_atom": 2.0, "centre_eV": -2.81, "lower_mark_eV": -4.7, "upper_mark_eV": -0.7}, "Ir 5d": {"electrons_per_atom": 8.2, "centre_eV": -2.67, "lower_mark_eV": -4.2, "upper_mark_eV": -1.0}, "Cu 3d": {"electrons_per_atom": 9.7, "centre_eV": -2.85, "lower_mark_eV": -3.9, "upper_mark_eV": -1.5}}, "states_at_the_fermi_level_per_eV_per_atom": 0.56, "mean_states_per_eV_per_atom_in_ranges_from_the_fermi_level": {"−1.5 to 0 eV": 0.78, "−0.3 to 0 eV": 0.57, "0 to 0.3 eV": 0.56, "0 to 1.5 eV": 0.65}, "shares_at_the_fermi_level_percent": {"Ir 5d": 39, "Y 4d": 30, "Cu 3d": 8, "the rest": 24}, "states_at_the_fermi_level_per_eV_per_atom_of_its_element": {"Y 4d": 0.42, "Ir 5d": 0.54, "Cu 3d": 0.22}}, "ground_state": {"method": "r²SCAN", "program": "our DFT code", "energy_above_hull_meV_per_atom": 0, "magnetic_order": "none"}, "notes_on_the_results": {"notes": ["Within 1.5 eV of the Fermi level the density of states, per eV and atom and averaged over about 0.1 eV, is highest (1.24) at −1.20 eV. Within 1.5 eV of the Fermi level it is lowest (0.46) at −0.55 eV."]}, "run_times": {"this_property": ["Our DFT code, r²SCAN single point with density of states (5 atoms, 11×11×11 k-mesh, 19×19×19 k-mesh for the density of states): 32 s on 16 vCPUs (AMD EPYC)."]}}